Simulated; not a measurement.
{"material": "P4₂/nmc Nb₄O₅(201) on Fm-3m CoSi₂(111)", "family": "joints between two conductors", "design": {"substrate": "CoSi2", "film": "Nb4O5", "fit": 1}, "method": "One abrupt interface between two stoichiometric slabs in vacuum, at 0 K, with the film strained to the substrate. Indices are on the axes of each space group's standard setting. Each crystal was relaxed beforehand in r²SCAN+rVV10 in VASP. The learned potential PET-MAD ranked its faces and endings, and with D3 chose the arrangement, and but for magnetic metals and some other magnets set the film's thinning and inner displacements and each slab's far face, which DFT holds as they are. r²SCAN+rVV10 in our DFT code (PAW, 480 eV, dipole correction) relaxed up to 6 Å on each side of the interface, and the same atoms of each slab alone, for up to three pairs of endings. The values are those of the pair with the highest work of separation less the cost of its two cuts, which is the potential's less what the bare slabs gain in DFT.", "check_against_measurements": {"summary": "The works were compared with published values for 30 pairs. The 6 pairs of solid elements, whose values rest on estimated surface energies, were 0.27 J/m² off (root mean square), but the 24 of a metal on a carbide, nitride or boride, mostly measured as liquid drops and then raised by 28% (the median by which the solid metals' calculated surface energies exceed their liquids' measured surface tensions), were 1.3 J/m² too high on average, and their differences hardly beat predicting none (1.15 against 1.26 J/m²). The work functions of 41 faces, nearly all of elements, were 0.31 eV off, and 0.11 eV too low on average. Works between other compounds, and the distance, are unchecked. About a fifth of the library was added after this comparison: most of its magnets, ordered alloys and semimetals, every crystal of over 24 atoms, and those with Pr, Nd or a noble gas.", "properties": {"work of separation": {"bar": "missed, with an error in a change of 1.18 J/m², against a bar of 0.45 and 1.44 for predicting no change", "least_change_taken_as_resolved": "1.45 J/m²"}, "contact potential": {"bar": "missed, with an error in a change of 0.41 eV, against a bar of 0.30 and 0.82 for predicting no change", "least_change_taken_as_resolved": "0.45 eV"}}}, "warnings": ["Nothing tests how far the two crystals would react in time, or whether this interface could be grown. Other faces, endings or oxygen contents can give very different values."], "substrate": {"formula": "CoSi2", "space_group": "Fm-3m", "lattice_lengths_A": [5.308, 5.308, 5.308], "face": "(111)", "cells_in_the_ending": 1, "outer_planes_before_relaxing": "Si, Co at 0.8 Å, Si at 1.5 Å", "on_the_relaxed_bare_face": "each element's outermost atom lies at a depth of 0.0 Å for Si and 0.7 Å for Co", "bare_work_function_eV": 5.22}, "film": {"formula": "Nb4O5", "space_group": "P4_2/nmc", "lattice_lengths_A": [6.645, 6.645, 4.8], "face": "(201)", "cells_in_the_ending": 1, "outer_planes_before_relaxing": "O₃, NbO₂ at 0.4 Å, Nb₆ at 0.9 Å, NbO₂ at 1.3 Å", "on_the_relaxed_bare_face": "each element's outermost atom lies at a depth of 0.0 Å for O and 0.6 Å for Nb", "note": "The lattice lengths are the unstrained crystal's, and the bare levels the strained film's.", "bare_work_function_eV": 3.89}, "fit": "1 cell of Nb₄O₅(201) on 6 of CoSi₂(111), with [010] along [1-21], in 73.2 Å² and 162 atoms; the film is strained by −2.2% and −3.6% in the plane and +2.6% along its normal", "values": {"work_of_separation_J_per_m2": 1.79, "shortest_distance_across_A": 1.75, "contact_potential_eV": -1.33}, "standard_errors": {}, "definitions": {"work_of_separation_J_per_m2": "The energy to part the interface into two relaxed slabs, with the film still strained.", "shortest_distance_across_A": "The shortest distance between an atom of the substrate and one of the film.", "contact_potential_eV": "The film's work function less the substrate's, on the bare faces that join."}, "search": ["the learned potential PET-MAD, with D3's dispersion, relaxed 32 placings, and has a work of separation of 2.06 J/m² for this one", "CoSi₂ ends, before relaxing and in one cell of its face, in Si, Co at 0.8 Å, Si at 1.5 Å", "Nb₄O₅ ends, before relaxing and in one cell of its face, in O₃, NbO₂ at 0.4 Å, Nb₆ at 0.9 Å, NbO₂ at 1.3 Å"], "other_endings": [], "bonding": "shortest distance across 1.75 Å (O–Si, the film's atom first); contacts within 1.17 times their covalent radii and 0.7 Å of both atoms' shortest: O–Si 2.7 per nm² at 1.75–1.83 Å, O–Co 1.4 per nm² at 2.01 Å, Nb–Si 12.3 per nm² at 2.61–3.10 Å, Nb–Co 5.5 per nm² at 2.80–3.36 Å", "structure": {"cell_A": [[0.0, 6.501, 0.0], [-11.26, 0.0, 0.0], [0.0, 0.0, 38.4]], "symbols": "Si Co Si Si Co Si Si Co Si Si Co Si Si Co Si Si Co Si Si Co Si Si Co Si Si Co Si Si Co Si Si Co Si Si Co Si Si Co Si Si Co Si Si Co Si Si Co Si Si Co Si Si Co Si Si Co Si Si Co Si Si Co Si Si Co Si Si Co Si Si Co Si O O O O O Nb Nb Nb Nb Nb Nb Nb Nb O O O O O O O O O O Nb Nb Nb Nb Nb Nb Nb Nb O O O O O O O O O O Nb Nb Nb Nb Nb Nb Nb Nb O O O O O O O O O O Nb Nb Nb Nb Nb Nb Nb Nb O O O O O O O O O O Nb Nb Nb Nb Nb Nb Nb Nb O O O O O", "substrate_atoms": 72, "positions_from_the_learned_potential_A": [[-7.51, 2.17, 6.72], [-7.51, 6.5, 7.34], [-5.63, 1.08, 8.11], [-7.51, 0.0, 9.64], [-5.64, 1.08, 10.41], [-7.51, 2.17, 11.18], [-5.62, 1.06, 12.7], [-7.46, 2.21, 13.49], [-7.51, 0.0, 14.12], [-7.46, 2.23, 15.77], [-7.51, 0.06, 16.33], [-5.71, 0.97, 17.21], [-9.39, 5.42, 6.72], [-9.39, 3.25, 7.34], [-7.51, 4.33, 8.11], [-9.39, 3.25, 9.64], [-7.51, 4.33, 10.41], [-9.39, 5.42, 11.18], [-7.5, 4.35, 12.69], [-9.42, 5.42, 13.43], [-9.39, 3.25, 14.14], [-9.43, 5.42, 15.66], [-9.42, 3.21, 16.38], [-7.67, 4.46, 17.03], [-3.76, 2.17, 6.72], [-3.76, 6.5, 7.34], [-1.88, 1.08, 8.11], [-3.76, 0.0, 9.64], [-1.88, 1.08, 10.41], [-3.76, 2.17, 11.18], [-1.91, 1.09, 12.7], [-3.8, 2.18, 13.52], [-3.76, 0.01, 14.25], [-3.78, 2.21, 15.8], [-3.79, 0.04, 16.55], [-1.84, 1.09, 17.03], [-5.64, 5.42, 6.72], [-5.63, 3.25, 7.34], [-3.76, 4.33, 8.11], [-5.63, 3.25, 9.64], [-3.76, 4.33, 10.41], [-5.63, 5.42, 11.18], [-3.75, 4.33, 12.7], [-5.61, 5.37, 13.5], [-5.62, 3.26, 14.34], [-5.62, 5.42, 15.76], [-5.59, 3.33, 16.88], [-3.55, 4.42, 17.18], [-0.01, 2.17, 6.72], [-0.0, 6.5, 7.34], [-9.39, 1.08, 8.11], [-0.0, 0.0, 9.64], [-9.39, 1.08, 10.41], [-0.0, 2.17, 11.18], [-9.36, 1.1, 12.69], [-0.0, 2.14, 13.45], [-0.01, 6.48, 14.22], [-0.0, 2.1, 15.7], [-11.26, 6.4, 16.62], [-9.41, 1.03, 17.07], [-1.88, 5.42, 6.72], [-1.88, 3.25, 7.34], [-0.0, 4.33, 8.11], [-1.88, 3.25, 9.64], [-0.01, 4.33, 10.41], [-1.88, 5.42, 11.18], [-0.02, 4.32, 12.69], [-1.89, 5.43, 13.47], [-1.88, 3.25, 14.18], [-1.86, 5.42, 15.72], [-1.84, 3.24, 16.44], [-11.23, 4.17, 17.28], [-2.59, 5.34, 31.68], [-2.59, 1.93, 31.68], [-5.44, 0.38, 31.4], [-8.05, 5.47, 31.44], [-8.05, 1.8, 31.44], [-3.54, 3.63, 31.14], [-9.43, 0.39, 30.75], [-6.17, 2.22, 30.82], [-6.16, 5.05, 30.82], [-0.92, 1.7, 30.53], [-0.92, 5.58, 30.53], [-8.69, 3.64, 30.68], [-3.46, 0.38, 30.42], [-10.2, 4.99, 30.26], [-10.2, 2.28, 30.27], [-1.72, 3.63, 29.97], [-4.26, 4.99, 29.8], [-4.26, 2.28, 29.79], [-6.54, 5.51, 28.89], [-6.54, 1.77, 28.9], [-9.12, 0.38, 28.83], [-0.61, 5.5, 28.46], [-0.61, 1.77, 28.46], [-7.35, 3.64, 28.38], [-2.05, 0.38, 28.07], [-9.97, 2.33, 28.05], [-9.97, 4.94, 28.05], [-4.7, 1.72, 27.83], [-4.7, 5.55, 27.84], [-1.37, 3.64, 27.81], [-7.32, 0.38, 27.5], [-2.79, 5.02, 27.4], [-2.79, 2.24, 27.41], [-5.5, 3.63, 27.22], [-8.13, 5.02, 27.03], [-8.13, 2.25, 27.02], [-10.36, 5.51, 26.09], [-10.37, 1.76, 26.09], [-1.73, 0.38, 25.88], [-4.44, 5.51, 25.7], [-4.44, 1.76, 25.69], [-11.15, 3.63, 25.56], [-5.87, 0.38, 25.26], [-2.52, 2.29, 25.27], [-2.52, 4.97, 25.27], [-8.53, 1.73, 25.03], [-8.52, 5.55, 25.04], [-5.18, 3.63, 25.05], [-11.15, 0.39, 24.74], [-6.6, 5.01, 24.61], [-6.6, 2.25, 24.61], [-9.31, 3.63, 24.42], [-0.68, 5.01, 24.21], [-0.68, 2.26, 24.21], [-2.9, 5.5, 23.29], [-2.9, 1.75, 23.29], [-5.5, 0.37, 23.1], [-8.28, 5.52, 22.91], [-8.28, 1.78, 22.91], [-3.69, 3.63, 22.78], [-9.68, 0.39, 22.43], [-6.34, 2.3, 22.52], [-6.34, 4.98, 22.49], [-1.07, 1.7, 22.21], [-1.08, 5.54, 22.22], [-9.04, 3.65, 22.25], [-3.71, 0.36, 21.94], [-10.43, 5.03, 21.72], [-10.43, 2.25, 21.73], [-1.9, 3.61, 21.5], [-4.5, 4.99, 21.42], [-4.5, 2.24, 21.49], [-6.74, 5.63, 20.52], [-6.73, 1.78, 20.57], [-9.26, 0.38, 20.32], [-0.88, 5.45, 20.05], [-0.78, 1.69, 20.01], [-7.49, 3.68, 20.11], [-2.28, 0.34, 19.49], [-10.1, 2.32, 19.53], [-10.16, 5.04, 19.58], [-4.9, 1.89, 19.52], [-4.9, 5.69, 19.49], [-1.49, 3.54, 19.4], [-7.53, 0.44, 19.12], [-3.07, 4.87, 18.86], [-3.04, 2.27, 19.25], [-5.68, 3.74, 18.86], [-8.23, 4.96, 18.62], [-8.21, 2.34, 18.8]], "relaxed_positions_A": [[-7.51, 2.17, 6.72], [-7.51, 6.5, 7.34], [-5.63, 1.08, 8.11], [-7.51, 0.0, 9.64], [-5.64, 1.08, 10.41], [-7.51, 2.17, 11.18], [-5.61, 1.07, 12.71], [-7.45, 2.19, 13.49], [-7.51, -0.01, 14.14], [-7.46, 2.2, 15.77], [-7.5, 0.03, 16.38], [-5.72, 0.98, 17.24], [-9.39, 5.42, 6.72], [-9.39, 3.25, 7.34], [-7.51, 4.33, 8.11], [-9.39, 3.25, 9.64], [-7.51, 4.33, 10.41], [-9.39, 5.42, 11.18], [-7.49, 4.34, 12.7], [-9.4, 5.41, 13.43], [-9.39, 3.24, 14.15], [-9.4, 5.37, 15.67], [-9.4, 3.17, 16.39], [-7.66, 4.43, 17.07], [-3.76, 2.17, 6.72], [-3.76, 6.5, 7.34], [-1.88, 1.08, 8.11], [-3.76, 0.0, 9.64], [-1.88, 1.08, 10.41], [-3.76, 2.17, 11.18], [-1.91, 1.09, 12.71], [-3.78, 2.18, 13.53], [-3.75, -0.0, 14.26], [-3.76, 2.21, 15.84], [-3.79, 0.03, 16.57], [-1.82, 1.03, 17.05], [-5.64, 5.42, 6.72], [-5.63, 3.25, 7.34], [-3.76, 4.33, 8.11], [-5.63, 3.25, 9.64], [-3.76, 4.33, 10.41], [-5.63, 5.42, 11.18], [-3.75, 4.32, 12.71], [-5.61, 5.38, 13.5], [-5.61, 3.26, 14.35], [-5.62, 5.41, 15.77], [-5.56, 3.36, 16.95], [-3.51, 4.42, 17.26], [-0.01, 2.17, 6.72], [-0.0, 6.5, 7.34], [-9.39, 1.08, 8.11], [-0.0, 0.0, 9.64], [-9.39, 1.08, 10.41], [-0.0, 2.17, 11.18], [-9.36, 1.09, 12.7], [-0.01, 2.14, 13.45], [-0.0, 6.47, 14.21], [-0.0, 2.09, 15.71], [-11.25, 6.37, 16.54], [-9.43, 0.98, 17.05], [-1.88, 5.42, 6.72], [-1.88, 3.25, 7.34], [-0.0, 4.33, 8.11], [-1.88, 3.25, 9.64], [-0.01, 4.33, 10.41], [-1.88, 5.42, 11.18], [-0.02, 4.32, 12.7], [-1.89, 5.42, 13.47], [-1.87, 3.24, 14.23], [-1.88, 5.39, 15.73], [-1.81, 3.23, 16.54], [-11.18, 4.16, 17.32], [-2.62, 5.37, 31.71], [-2.62, 1.97, 31.71], [-5.47, 0.42, 31.43], [-8.08, 5.51, 31.47], [-8.08, 1.83, 31.47], [-3.56, 3.67, 31.16], [-9.46, 0.42, 30.77], [-6.19, 2.25, 30.85], [-6.19, 5.08, 30.85], [-0.95, 1.73, 30.55], [-0.95, 5.61, 30.56], [-8.71, 3.67, 30.71], [-3.49, 0.42, 30.44], [-10.23, 5.02, 30.29], [-10.23, 2.31, 30.29], [-1.75, 3.67, 29.99], [-4.29, 5.02, 29.82], [-4.29, 2.31, 29.82], [-6.56, 5.54, 28.92], [-6.57, 1.8, 28.92], [-9.15, 0.42, 28.86], [-0.63, 5.53, 28.48], [-0.64, 1.81, 28.48], [-7.38, 3.67, 28.41], [-2.08, 0.42, 28.09], [-9.99, 2.37, 28.08], [-10.0, 4.97, 28.08], [-4.73, 1.75, 27.86], [-4.73, 5.58, 27.86], [-1.4, 3.67, 27.84], [-7.35, 0.42, 27.53], [-2.82, 5.06, 27.43], [-2.81, 2.28, 27.43], [-5.53, 3.67, 27.25], [-8.16, 5.05, 27.05], [-8.16, 2.29, 27.05], [-10.39, 5.55, 26.12], [-10.4, 1.79, 26.12], [-1.76, 0.41, 25.91], [-4.47, 5.54, 25.72], [-4.47, 1.8, 25.72], [-11.18, 3.67, 25.59], [-5.9, 0.42, 25.29], [-2.55, 2.33, 25.3], [-2.55, 5.0, 25.3], [-8.56, 1.76, 25.06], [-8.55, 5.58, 25.07], [-5.21, 3.67, 25.07], [-11.18, 0.42, 24.76], [-6.63, 5.04, 24.64], [-6.63, 2.29, 24.64], [-9.34, 3.67, 24.45], [-0.71, 5.04, 24.24], [-0.71, 2.3, 24.24], [-2.92, 5.54, 23.31], [-2.91, 1.79, 23.3], [-5.51, 0.42, 23.13], [-8.29, 5.55, 22.94], [-8.29, 1.79, 22.93], [-3.71, 3.67, 22.81], [-9.7, 0.42, 22.46], [-6.35, 2.33, 22.54], [-6.36, 5.02, 22.52], [-1.08, 1.74, 22.23], [-1.09, 5.58, 22.25], [-9.05, 3.67, 22.29], [-3.71, 0.4, 21.96], [-10.44, 5.04, 21.77], [-10.44, 2.29, 21.76], [-1.91, 3.65, 21.51], [-4.52, 5.03, 21.45], [-4.52, 2.3, 21.52], [-6.76, 5.62, 20.56], [-6.73, 1.78, 20.59], [-9.26, 0.42, 20.35], [-0.86, 5.52, 20.07], [-0.79, 1.78, 20.0], [-7.51, 3.68, 20.13], [-2.3, 0.41, 19.61], [-10.07, 2.35, 19.58], [-10.15, 5.06, 19.6], [-4.9, 1.85, 19.55], [-4.94, 5.66, 19.51], [-1.53, 3.62, 19.43], [-7.5, 0.46, 19.15], [-3.07, 4.93, 18.96], [-3.07, 2.33, 19.24], [-5.71, 3.74, 18.92], [-8.2, 4.98, 18.65], [-8.21, 2.36, 18.8]], "largest_force_eV_per_A": 0.059}, "run_times": ["structure search with the learned potential PET-MAD and D3 (162 atoms): 270 s on 16 vCPUs (Intel Xeon).", "r²SCAN+rVV10 relaxation of a slab in our DFT code, 3 runs (72 to 162 atoms): 78 to 516 s each on 16 vCPUs (AMD EPYC, Intel Xeon).", "r²SCAN+rVV10 single point of a slab in our DFT code, 3 runs (72 to 162 atoms): 56 to 486 s each on 16 vCPUs (AMD EPYC, Intel Xeon)."]}